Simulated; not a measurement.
{"formula": "C10H14Br2Ru", "space_group": "P-1", "property": "Mössbauer parameters", "of": {"nucleus": "99Ru"}, "method": {"name": "r²SCAN+rVV10", "program": "dft", "known_error": "In our tests its isomer shifts missed 11 measured ones by 0.06 mm/s on average, of a range of 1.9."}, "notes": ["The parameters are for atoms at rest. Velocities are for the γ ray of 89.4 keV. The coupling is eQVzz, for the excited level's tabulated quadrupole moment Q of +231 mb (Stone, IAEA, INDC(NDS)-0833, 2021).", "The isomer shift is against Ru metal, from the density at the nucleus by a straight line that is fitted to the measured shifts of 11 sites. Four of those are complex ions, which we calculated in salts of our own choice. We haven't compared this nucleus's calculated couplings with measured ones.", "The remaining notes are on the crystal's structure and ground state.", "In a crystal of molecules, the gap in r²SCAN+rVV10 was typically 35 to 45% narrower than by G₀W₀ in our tests."], "caution": "The crystal's structure or ground state is in some doubt; see the notes after the results.", "values": {"sites": {"Ru": {"isomer_shift_mm_per_s": -0.69, "quadrupole_coupling_mm_per_s": 0.72, "Vzz_1e21_V_per_m2": 9.31, "asymmetry": 0.63, "Vzz_axis": "at 37° to its shortest bond (to C)"}}}, "structure": {"cell": {"a": 7.702, "b": 8.396, "c": 9.524, "alpha": 89.67, "beta": 75.18, "gamma": 68.75}, "sites": [["Ru", "2i", 0.1473, 0.48, 0.2976], ["C", "2i", 0.0362, 0.8604, 0.1679], ["C", "2i", 0.1854, 0.6893, 0.1744], ["C", "2i", 0.2179, 0.5483, 0.0772], ["C", "2i", 0.2669, 0.8118, 0.383], ["C", "2i", 0.2956, 0.6652, 0.2793], ["C", "2i", 0.3526, 0.3802, 0.0822], ["C", "2i", 0.3772, 0.2351, 0.9788], ["C", "2i", 0.4248, 0.4977, 0.2859], ["C", "2i", 0.4534, 0.3531, 0.1913], ["C", "2i", 0.4161, 0.8229, 0.7906], ["H", "2i", 0.05, 0.151, 0.9033], ["H", "2i", 0.0589, 0.0825, 0.7242], ["H", "2i", 0.1048, 0.9511, 0.1256], ["H", "2i", 0.1321, 0.5676, -0.0003], ["H", "2i", 0.1301, 0.8461, 0.4681], ["H", "2i", 0.3084, 0.2838, 0.8921], ["H", "2i", 0.3121, 0.1484, 0.0353], ["H", "2i", 0.2773, 0.8589, 0.8737], ["H", "2i", 0.2627, 0.9262, 0.3262], ["H", "2i", 0.3842, 0.778, 0.4354], ["H", "2i", 0.3867, 0.8274, 0.6845], ["H", "2i", 0.5308, 0.1612, 0.9292], ["H", "2i", 0.4985, 0.4753, 0.3713], ["H", "2i", 0.5213, 0.0818, 0.1982], ["Br", "2i", 0.0525, 0.6845, 0.752], ["Br", "2i", 0.1705, 0.3112, 0.5262]], "relaxed_in": "r²SCAN+rVV10", "starting_structure": "a measured one from the Crystallography Open Database"}, "ground_state": {"method": "r²SCAN+rVV10", "program": "dft", "energy_above_hull_meV_per_atom": 58, "magnetic_order": "none"}, "notes_on_the_results": {"notes": ["By Löwdin's projections, Ru's d orbitals hold 7.02 electrons, and dxy + dx²−y² − (dxz + dyz)/2 − dz² is +0.43, with z along the axis of Vzz. These counts move charge from anions to cations, so they compare only between sites with like neighbours, and to about 0.03 electron. A positive imbalance makes Vzz more positive, but uneven p orbitals, which aren't counted, often outweigh it.", "The remaining notes are on the crystal's structure and ground state.", "The crystal's relaxation moved far from the starting structure."]}, "run_times": {"this_property": ["r²SCAN+rVV10 single point with electric field gradients (54 atoms, 80 k-points): 22 s on 16 vCPUs (AMD EPYC).", "r²SCAN+rVV10 single point (54 atoms, 80 k-points): 29 s on 16 vCPUs (AMD EPYC).", "Together these used 14 vCPU-minutes."]}}